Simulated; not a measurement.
{"formula": "Ba2FeMoO6", "space_group": "Immm", "property": "a calculation that gave no result", "of": {"calculation": "magnetocrystalline anisotropy", "settings": {"functional": "r2SCAN", "self-consistent": false}}, "method": {"name": "magnetocrystalline anisotropy, for the crystal as relaxed in r²SCAN+U (U = 2.5 eV on Fe and 2.7 eV on Mo)", "program": "dft"}, "notes": ["The remaining notes are on the crystal's structure and ground state.", "In our tests on oxides, the gap in r²SCAN with a U missed measured ones by 0.5 eV on average, and was about as often too wide as too narrow.", "r²SCAN+U can choose the wrong magnetic order, or give one to a crystal that really has none.", "With a U, an order of the d orbitals can distort a crystal far more than it really does."], "structure": {"cell": {"a": 5.689, "b": 5.765, "c": 8.213}, "sites": [["Ba", "4i", 0, 0, 0.2482], ["Fe", "2b", 0, 0.5, 0.5], ["Mo", "2d", 0.5, 0, 0.5], ["O", "4j", 0.5, 0, 0.2654], ["O", "8n", 0.2394, 0.2631, 0]], "relaxed_in": "r²SCAN+U (U = 2.5 eV on Fe and 2.7 eV on Mo)", "starting_structure": "a measured one from the Crystallography Open Database"}, "ground_state": {"method": "r²SCAN+U", "program": "dft", "energy_above_hull_meV_per_atom": 0, "magnetic_order": "antiferromagnetic"}, "notes_on_the_results": {"notes": ["The anisotropy is not settled, since r²SCAN loses the gap that the crystal has in its ground state. The finest k-mesh has 192 points, with a smearing of 0.1 eV.", "The remaining notes are on the crystal's structure and ground state.", "The crystal's structure is within 0.1 Å of space group Fm-3m.", "The crystal's relaxation began in space group Fm-3m with 10 atoms in the primitive cell, and didn't keep that symmetry."]}, "run_times": {"this_calculation": ["r²SCAN single point with force-theorem magnetic anisotropy, stopped by an error, 3 runs (20 atoms, 64 k-points, spin-polarised): 2.7 to 3.3 min each on 16 vCPUs, summing to 9.1 min.", "r²SCAN single point, 2 runs (20 atoms, spin-polarised): 27 s (192 k-points) and 3.1 min (64 k-points) on 16 vCPUs.", "pymatgen, Ewald sums of magnetic dipoles: 1 s on 4 vCPUs (AMD EPYC).", "Together these used 3.4 vCPU-hours."]}}